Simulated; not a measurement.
{"formula": "BaAg4Se3", "space_group": "Cmcm", "property": "band gap under pressure", "method": {"name": "r²SCAN, from cells of slightly less and more volume with the shape and atoms relaxed, at 0 K", "program": "dft", "known_error": "In our tests of r²SCAN on nine mostly stiff crystals without moments, the gap's dE/d ln V was on average 1.0 eV from the measured one and its dE/dP 7 meV per GPa, though a soft crystal's error per GPa can be many times that."}, "notes": ["The remaining notes are on the crystal's structure and ground state.", "r²SCAN puts Cu's and Ag's filled d levels too high, so such a compound's gap is typically 0.6 to 1.1 eV too narrow, and can close."], "caution": "Some of these results are doubtful; see the notes after them.", "structure": {"cell": {"a": 4.488, "b": 15.261, "c": 11.316}, "sites": [["Ag", "8f", 0, -0.0016, 0.1264], ["Ag", "8f", 0, 0.4035, 0.01], ["Ba", "4c", 0, 0.754, 0.25], ["Se", "4c", 0, 0.4244, 0.25], ["Se", "8f", 0, 0.1638, 0.0625]], "relaxed_in": "r²SCAN", "starting_structure": "a calculated one, made by putting other elements into a structure from the Materials Project or the Crystallography Open Database and relaxing it with the learned potential PET-OMat"}, "values": {"gap_slope_with_pressure_meV_per_GPa": 4.5, "gap_slope_with_log_volume_eV": -0.21, "least_direct_gap_slope_with_log_volume_eV": -0.21, "hydrostatic_bulk_modulus_GPa": 46.6}, "ground_state": {"method": "r²SCAN", "program": "dft", "energy_above_hull_meV_per_atom": 13, "band_gap_eV": 0.44, "magnetic_order": "none"}, "notes_on_the_results": {"notes": ["With 2% less and more volume (steps of 0.02 in ln V), and the shape and atoms relaxed, the pressure changes by +0.98 and −0.88 GPa, which is a bulk modulus of 46.6 GPa. Each 1% of volume changes a by 0.14%, b by 0.51% and c by 0.36%.", "The r²SCAN gap changes by +5 meV when squeezed and by −4 meV when stretched, so dE/d ln V is −0.21 eV and dE/dP is 4.5 meV per GPa.", "The gap stays direct, so the least direct gap has nearly the same slope.", "A slope of under 1 eV in the volume is within the method's error, so even its sign is unsure."]}, "run_times": {"this_property": ["r²SCAN relaxation in a fixed cell, 8 runs (16 atoms, 120 k-points): from 13 s (1 step) to 46 s (5 steps) on 16 vCPUs, summing to 3.7 min.", "r²SCAN single point with band energies, 3 runs (16 atoms, 81 k-points, bands at 54 k-points): 14 to 20 s each on 16 vCPUs, summing to 51 s.", "Together these used 72 vCPU-minutes."]}}